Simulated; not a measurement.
{"formula": "CuC4N10H10Cl2", "space_group": "P-1", "property": "band gap", "method": {"name": "HSE06, without phonons or spin–orbit coupling", "program": "dft", "known_error": "In our tests on 44 magnetic insulators of 3d metals, HSE06 missed the measured gap, mostly an edge of absorption, by 0.7 eV on average, and was usually too wide."}, "notes": ["The least direct gap is taken within one spin.", "Excitations within a partly filled d shell can absorb light far below this gap.", "Coordinates of k are in the reciprocal axes of the conventional cell.", "The remaining notes are on the crystal's structure and ground state.", "r²SCAN binds monovalent Cu in halides too weakly against divalent Cu and the metal, by 0.3 to 0.5 eV for each Cu atom in our tests against measurement. So it makes the real CuCl, CuBr and CuI unstable, and halides with less Cu too stable.", "r²SCAN+rVV10 can choose the wrong magnetic order, or give one to a crystal that really has none."], "caution": "The crystal's structure or ground state is in some doubt; see the notes after the results.", "structure": {"cell": {"a": 5.086, "b": 6.175, "c": 8.884, "alpha": 101.04, "beta": 102.18, "gamma": 90.77}, "sites": [["Cu", "1a", 0, 0, 0], ["C", "2i", 0.3086, 0.7361, 0.5327], ["C", "2i", 0.4692, 0.7853, 0.1792], ["N", "2i", 0.156, 0.89, 0.3029], ["N", "2i", 0.2359, 0.8905, 0.1706], ["N", "2i", 0.3388, 0.7894, 0.385], ["N", "2i", 0.3856, 0.2409, 0.9348], ["N", "2i", 0.4605, 0.2796, 0.6838], ["H", "2i", 0.2273, 0.5661, 0.5108], ["H", "2i", 0.1705, 0.8486, 0.5802], ["H", "2i", 0.2502, 0.3602, 0.9242], ["H", "2i", 0.506, 0.7513, 0.6119], ["H", "2i", 0.4939, 0.7358, 0.9556], ["Cl", "2i", 0.0224, 0.6688, 0.8302]], "relaxed_in": "r²SCAN+rVV10", "starting_structure": "a measured one from the Crystallography Open Database"}, "values": {"band_gap_eV": 3.33, "gap_type": "indirect, but nearly direct", "valence_top_at": "zone-boundary point k = (0.5, 0, 0)", "conduction_bottom_at": "zone-boundary point k = (0, 0.5, 0)", "least_direct_gap_eV": 3.34, "least_direct_gap_at": "zone-boundary point k = (0.5, 0, 0)", "sizes_of_the_largest_moments_within_atomic_spheres_μB": {"Cu": 0.69}}, "ground_state": {"method": "r²SCAN+rVV10", "program": "dft", "energy_above_hull_meV_per_atom": 254, "band_gap_eV": 1.5, "magnetic_order": "ferromagnetic", "kind_of_order_is_decided_in_this_method": false}, "notes_on_the_results": {"notes": ["Both edges belong to the minority spin.", "The remaining notes are on the crystal's structure and ground state.", "Its volume ends 5% smaller than in the measured structure from which it began. The calculation leaves out thermal and zero-point expansion.", "The magnetic order is undecided, since the lowest states are too close to rank with confidence.", "The gap depends on the order: in r²SCAN+rVV10 and on the same k-points, another state, with opposed spins and no net moment, has a gap that is 0.07 eV wider."]}, "run_times": {"this_property": ["HSE06 single point with band energies (27 atoms, 30 k-points, bands at 6 k-points, spin-polarised): 33 s on 16 vCPUs (AMD EPYC)."]}}